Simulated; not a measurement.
{"formula": "Nd3FeGaSe7", "space_group": "P6_3", "property": "surface energy and band edges", "of": {"face": "(1 0 -1 0)", "termination": "half a plane of Fe, with Se at 0.76 Å, Se at 0.90 Å, Se at 1.19 Å, Nd at 1.38 Å, Nd at 1.92 Å, Se at 2.10 Å, GaSe at 2.95 Å, Nd at 3.39 Å, Se at 3.86 Å, Se at 4.24 Å, Se at 4.67 Å, Se at 5.05 Å, Nd at 5.53 Å, GaSe at 5.97 Å, Se at 6.81 Å, Nd at 7.00 Å, Nd at 7.53 Å, Se at 7.73 Å, Se at 8.02 Å, Se at 8.15 Å, 2 Fe at 8.94 Å and Se at 9.73 Å beneath it as cut"}, "method": {"name": "r²SCAN on a slab", "program": "our DFT code", "known_error": "Magnets with a gap are untested, and on ten faces of other crystals ionisation energies were on average 0.8 eV too low in r²SCAN and 0.4 eV off in HSE06, and up to 1.7 and 1.1 too low."}, "notes": ["The slab was started in the crystal's magnetic order, and no other was tried at the face.", "The moments are sizes, for each element's outermost atoms, however deep those lie. Each is within a sphere whose radius is about 0.4 of its atom's shortest bond, so a change in that bond at the face changes the value by that alone.", "The cut leaves half of one plane on each side, and a face that ends in a whole plane can have very different values.", "The cut breaks 9.0 Fe–Se (2.67 to 2.72 Å) and 9.0 Nd–Se (2.98 to 3.24 Å) bonds per nm², for the two new faces together.", "The slab's atoms weren't shaken in DFT, so any distortion that orders the orbitals at the face may have been missed. In our tests with a U on six faces whose ions have a choice of orbitals, shaking lowered two surface energies, by 12 and 23%.", "The band edges leave out the 4f levels of Nd, which may really lie in the gap and set the ionisation energy or the affinity.", "The slab is bare and stoichiometric. A learned potential (PET-OMat) chose its cut and starting positions, from which r²SCAN relaxed it, with its middle held. A reconstruction may have been missed.", "The remaining notes are on the crystal's structure and ground state.", "Nd is calculated as trivalent, with its 4f electrons held in the core, so their moment and levels are left out. Its PAW file is pslibrary's, regenerated with an added f projector that was set by agreement with VASP.", "r²SCAN can choose the wrong magnetic order, or give one to a crystal that really has none."], "caution": "Some of these results are doubtful; see the notes after them.", "structure": {"cell": {"a": 10.313, "c": 6.507}, "sites": [["Nd", "6c", 0.158, 0.3762, 0], ["Fe", "2a", 0, 0, 0.319], ["Ga", "2b", "1/3", "2/3", 0.4186], ["Se", "2b", "1/3", "2/3", 0.7847], ["Se", "6c", 0.088, 0.5654, 0.2718], ["Se", "6c", 0.1019, 0.2365, 0.5787]], "relaxed_in": "r²SCAN", "starting_structure": "a measured one from the Crystallography Open Database", "slab": {"atoms": 96, "thickness_A": 35.9, "surface_cell": {"a": 6.51, "b": 10.26, "gamma": 90.0}}}, "values": {"surface_energy_J_per_m2": 0.5, "ionisation_energy_eV": 5.06, "electron_affinity_eV": 4.31, "gap_at_face_eV": 0.75, "tensile_surface_stress_averaged_over_directions_N_per_m": -0.5, "outer_atoms_move_out_from_slab_middle_A": {"Fe": -0.74}, "moment_within_spheres_of_topmost_atoms_μB": {"Fe": 3.16}, "their_moment_within_spheres_in_the_crystal_μB": {"Fe": 3.39}}, "ground_state": {"method": "r²SCAN", "program": "our DFT code", "energy_above_hull_meV_per_atom": 4, "magnetic_order_without_4f_moments": "antiferromagnetic", "kind_of_order_is_decided_in_this_method": false}, "notes_on_the_results": {"notes": ["Relaxed in a learned potential, the crystal itself gains a little by distorting, which may have lowered this surface energy by up to 0.02 J/m².", "A calculation of the band edges in HSE06 failed.", "The surface stress isn't converged with thickness: a thinner slab gives -0.2 N/m.", "The remaining notes are on the crystal's structure and ground state.", "The magnetic order is undecided, since the states that were compared may fill their orbitals differently.", "A distortion to a lower symmetry strains the crystal by up to 0.5% and shifts atoms by up to 0.04 Å, which is averaged out in the structure that is given.", "Without a U, the gap in r²SCAN of a compound with moments on an open d shell can be several times too narrow."]}, "run_times": {"this_property": ["The learned potential PET-OMat, first guess at the structure, which DFT may not use (48 atoms): 11 s on 4 vCPUs (AMD EPYC).", "The learned potential PET-OMat, screening and relaxations of candidate slabs, 4 runs (at most 96 atoms): from 2.3 min (1 face) to 6.2 min (8 faces) on 16 vCPUs (AMD EPYC), summing to 14 min.", "Our DFT code, r²SCAN single point, 15 runs (spin-polarised): from 70 s (48 atoms, 3 k-points, cell with vacuum) to 33 min (144 atoms, 6 k-points, cell with vacuum) on 16 vCPUs, summing to 2.6 h.", "Our DFT code, r²SCAN single point, 2 runs (spin-polarised): 37 min (48 atoms, 195 k-points) and 46 min (144 atoms, 15 k-points, cell with vacuum) on 32 vCPUs (Intel Xeon).", "Our DFT code, r²SCAN single point, out of memory, 2 runs (144 atoms, 24 k-points, spin-polarised, cell with vacuum): 16 to 31 s each on 16 vCPUs (Intel Xeon).", "Our DFT code, r²SCAN relaxation in a fixed cell, 4 runs (spin-polarised, cell with vacuum): from 5.4 min (48 atoms, 12 k-points, 6 steps) to 15 min (96 atoms, 8 k-points, 5 steps) on 16 vCPUs, summing to 44 min.", "Our DFT code, r²SCAN relaxation in a fixed cell (96 atoms, 12 k-points, spin-polarised, cell with vacuum, 7 steps): 15 min on 32 vCPUs (Intel Xeon).", "Our DFT code, r²SCAN single point with band energies, 4 runs (spin-polarised): from 52 s (24 atoms, 12 k-points, bands at 1 k-point) to 38 min (96 atoms, 15 k-points, bands at 17 k-points, cell with vacuum) on 16 vCPUs (Intel Xeon), summing to 74 min.", "Our DFT code, HSE06 single point with band energies, 2 runs (24 atoms, 12 k-points, spin-polarised): 17 min (bands at 1 k-point) and 22 min (bands at 2 k-points) on 32 vCPUs (Intel Xeon).", "Our DFT code, HSE06 single point, with its SCF unconverged, 2 runs (48 atoms, 6 k-points, spin-polarised, cell with vacuum): 32 to 63 min each on 32 vCPUs (Intel Xeon).", "Our DFT code, HSE06 single point (48 atoms, 3 k-points, spin-polarised, cell with vacuum): 2.5 h on 32 vCPUs (Intel Xeon).", "Together these used 282 vCPU-hours.", "These runs were for 7 cuts of its faces together."]}}